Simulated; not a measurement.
{"formula": "SrCa2Zn", "space_group": "P4mm", "property": "Bader charges", "method": {"name": "r²SCAN, with Bader's analysis of the density", "program": "our DFT code", "known_error": "In our tests on over 100 crystals, our DFT code's and VASP's mean charges of an element differed by 0.01 e in the median, and by about 0.3 e at most, in perchlorates, where our DFT code's match a calculation with all the electrons."}, "notes": ["Sites are numbered by element in the order of the structure's list, and are given only where an element's atoms differ by 0.05 e or more.", "A Bader charge is not an oxidation state: in a salt it's usually smaller, and in an alloy it also counts how the atoms share the space.", "Our own script averages the atoms' charges, and gives any maximum of the density on a bond between two like atoms of a non-metal or metalloid to those atoms.", "Electrons between the atoms, as in an electride, count as an atom's unless the density has a maximum there."], "structure": {"cell": {"a": 3.853, "c": 9.713}, "sites": [["Sr", "1a", 0, 0, 0], ["Ca", "1a", 0, 0, 0.3729], ["Ca", "1b", 0.5, 0.5, 0.6704], ["Zn", "1b", 0.5, 0.5, 0.2041]], "relaxed_in": "r²SCAN", "starting_structure": "a calculated one from the Alexandria database"}, "values": {"mean_charges_e": {"Sr": 1.08, "Ca": 0.41, "Zn": -1.91}, "charges_of_unlike_sites_e": {"Ca1": 1.14, "Ca2": -0.31}, "mean_basin_volumes_Å3": {"Sr": 26.7, "Ca": 35.5, "Zn": 46.5}}, "ground_state": {"method": "r²SCAN", "program": "our DFT code", "energy_above_hull_meV_per_atom": 31, "magnetic_order": "none"}, "run_times": {"this_property": ["Our DFT code, r²SCAN single point with Bader charges (4 atoms, 1,440 k-points): 27 s on 4 vCPUs (AMD EPYC)."]}}